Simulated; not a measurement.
{"property": "how strain changes a point defect's energies", "host": "C54 TiSi2", "formula": "TiSi2", "defect": "Sc on a site of Ti", "symbol": "Sc_Ti", "method": "Plane-wave PAW DFT, in a supercell of 96 sites with 4×4×4 k-points, Methfessel–Paxton smearing of 0.2 eV and the defect's own symmetry, at 0 K and without vibrations, dispersion or spin–orbit coupling. It started on that site and was rattled and relaxed, and no other site was searched. PBEsol relaxed the atoms to 0.005 eV/Å without strain, and to 0.01 at each strain of the series. r²SCAN and RPBE each moved the atoms again, without strain. Each method has its own lattice and elastic constants, and its cutoff's middle is 390 eV in PBEsol, 450 eV in r²SCAN and 390 eV in RPBE. Each relaxed cell was searched for lower electronic states of that symmetry. A strained one starts from the unstrained structure and magnetic order, so another form may come lower under strain. Dipoles come from the stress less the perfect supercell's, averaged over the defect's own symmetry.", "known_error": "On about 4×4×4 k-points the main method (PBEsol, or RPBE in Fe, Co and Ni) missed 63 measured volumes of solutes and vacancies in elemental metals by just over 25% of their mean size on average, with every clear sign right, which narrowly fails a mark that was set beforehand. It was worst in iron and for both vacancies that were checked, whose contractions came out about twice the measured ones. No compound was checked. The series' departures from straight lines depend on the k-mesh, and are unsure.", "definitions": "Strain and stress are positive in tension. The conventional cell's a lies along x and its b in the plane of x and y, and tensors are listed as xx, yy, zz, yz, xz and xy. The elastic dipole is minus the formation energy's slope in the strain, with the atoms' chemical potentials fixed. The relaxation volume is that energy's slope in the pressure, where 1 Å³ is 6.24 meV/GPa. It's the crystal's change of volume at a fixed number of sites. An atom's listed neighbours are only its nearest, and may leave out bonds that are over about a tenth longer. Under biaxial strain the crystal is a film on the named plane with a free face, and under uniaxial stress a bar along the named direction with free sides, both by linear elasticity.", "notes": ["In this host the slopes under biaxial strain or uniaxial stress may depend on the k-mesh. In three of eight repeats on a finer k-mesh in non-cubic metals, a single defect's slope under biaxial strain or uniaxial stress moved by 12 to 17%, while its volume held."], "host_crystal": {"space_group": "Fddd", "a_b_c_Å": {"PBEsol": [4.761, 8.179, 8.499], "r²SCAN": [4.779, 8.228, 8.52], "RPBE": [4.836, 8.321, 8.611]}, "volume_per_atom_Å3": {"PBEsol": 13.79, "r²SCAN": 13.96, "RPBE": 14.44}, "bulk_modulus_GPa": {"PBEsol": 151, "r²SCAN": 147, "RPBE": 133}, "elastic_constants_in_PBEsol_GPa": {"C11": 336, "C12": 31, "C13": 87, "C22": 338, "C23": 27, "C33": 428, "C44": 76, "C55": 111, "C66": 124}}, "structure_in_PBEsol": {"point_group_within_0.04_Å": "222", "in_words": "One Sc has 4 Si at 2.59 Å and 6 Si at 2.77 to 2.80 Å, and lies on a site of Ti, which in the perfect crystal has 10 neighbours at a mean 2.66 Å.", "nearest_atoms_Å": ["Sc 0.00 0.00 0.00", "Si -1.21 0.72 -2.17", "Si 1.21 0.72 2.17", "Si -1.21 -0.72 2.17", "Si 1.21 -0.72 -2.17", "Si -2.41 -1.36 0.00", "Si -2.41 1.36 0.00", "Si 2.41 -1.36 0.00", "Si 2.41 1.36 0.00", "Si 0.00 -2.80 0.00", "Si 0.00 2.80 0.00"]}, "Bader_charges_and_volumes_in_PBEsol": "Sc +1.22 e and 10.1 Å³; the perfect host's Si -0.54 e and 15.6 Å³; the perfect host's Ti +1.08 e and 10.2 Å³", "elastic_dipole_eV": {"PBEsol": [5.7, 4.9, 7.7, 0.0, 0.0, 0.0], "r²SCAN": [6.1, 5.2, 8.4, 0.0, 0.0, 0.0], "RPBE": [5.6, 4.7, 7.5, 0.0, 0.0, 0.0]}, "relaxation_volume_Å3": {"PBEsol": 6.3, "r²SCAN": 6.9, "RPBE": 6.9}, "slopes_of_the_formation_energy": {"meV_per_%_of_biaxial_strain": {"(0 0 1)": {"PBEsol": -86, "r²SCAN": -92, "RPBE": -82}}, "meV_per_%_of_strain_under_uniaxial_stress": {"[1 0 0]": {"PBEsol": -38, "r²SCAN": -42, "RPBE": -37}}}, "agreement_of_the_methods": "Each of the defect's volumes and slopes has 3 methods. Of the 3 that aren't close to zero, they agree on every sign, and their range is a median 11% of the largest size.", "series_in_PBEsol": {"hydrostatic_pressure": {"volume_change_%": [-1.5, 0.0, 1.5], "pressure_GPa": [2.35, 0.0, -2.19], "defect": {"change_in_formation_energy_meV": [89, 0, -88], "mean_distance_from_Sc_to_its_10_nearest_Si_Å": [2.688, 2.703, 2.719]}}, "biaxial_strain_on_(0 0 1)": {"strain_%": [-2.0, -1.0, 0.0, 1.0, 2.0], "stress_GPa": [-7.89, -3.73, 0.0, 3.33, 6.28], "volume_change_per_unit_strain": 1.73, "defect": {"change_in_formation_energy_meV": [180, 88, 0, -83, -164], "mean_distance_from_Sc_to_its_10_nearest_Si_Å": [2.667, 2.685, 2.703, 2.722, 2.74]}}, "uniaxial_stress_along_[1 0 0]": {"strain_%": [-1.0, 0.0, 1.0], "stress_GPa": [-3.27, 0.0, 3.06], "volume_change_per_unit_strain": 0.73, "defect": {"change_in_formation_energy_meV": [38, 0, -37], "mean_distance_from_Sc_to_its_10_nearest_Si_Å": [2.695, 2.703, 2.712]}}}, "run_times": ["PBEsol relaxation, in the DFT code (96 atoms): 13 s on 32 vCPUs (AMD EPYC).", "PBEsol relaxation and search for lower states of the perfect supercell, in the DFT code (96 atoms): 91 s on 32 vCPUs (AMD EPYC).", "PBEsol relaxation and search for lower states, in the DFT code (96 atoms): 593 s on 32 vCPUs (Intel Xeon).", "PBEsol relaxations and searches for lower states under strain of the perfect supercell, in the DFT code, 3 runs (96 atoms): 197 to 378 s each on 32 vCPUs (AMD EPYC).", "PBEsol relaxations and searches for lower states under strain, in the DFT code, 3 runs (96 atoms): 809 to 1,119 s each on 32 vCPUs (Intel Xeon).", "r²SCAN relaxation and search for lower states of the perfect supercell, in the DFT code (96 atoms): 160 s on 32 vCPUs (AMD EPYC).", "r²SCAN relaxation and search for lower states, in the DFT code (96 atoms): 434 s on 32 vCPUs (Intel Xeon).", "RPBE relaxation and search for lower states of the perfect supercell, in the DFT code (96 atoms): 89 s on 32 vCPUs (AMD EPYC).", "RPBE relaxation and search for lower states, in the DFT code (96 atoms): 462 s on 32 vCPUs (Intel Xeon)."]}